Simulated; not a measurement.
{"fragment": "HCN", "formula": "CHN", "face": "Ru(10-11)", "about": "Part of a network of reactions for the thermal atomic layer deposition of Ru on itself. The slab was cut from the crystal at rev-vdW-DF2's lattice (a = 2.711, c = 4.276 Å), and is 6.5 Å thick, with its lowest 50% of atoms held. In rev-vdW-DF2 its surface energy is 10% above that of the lowest face that was tried, (0001). In rev-vdW-DF2's tests of this slab with Cl, CO and an adatom, a finer k-mesh than the energies' moved an energy of adsorption by up to 0.02 eV (1.0%), a wider cell (where the site was the same) by 0.008 eV (0.4%), and more held layers by 0.09 eV (4.8%), where the percentages are of those energies' mean size.", "method": "Plane-wave PAW DFT. rev-vdW-DF2 made the structures and vibrations, from starts that learned potentials proposed, and r²SCAN+rVV10, optB88-vdW and RPBE are single points on those structures. optB88-vdW is close kin to rev-vdW-DF2, so their agreement shows little, and RPBE has no dispersion, so it binds large fragments too weakly. A star marks what is adsorbed. Each fragment is alone in its cell on a clean face, where a film that grows is crowded and rough. Energies are electronic, with no zero-point energy unless they say so. The slab is Ru56, with its lowest 28 atoms held, in a cell of 0.93 nm² by 22.5 Å, with a dipole correction. Its k-mesh is 2×2 shifted for structures and 3×3 for energies, which are extrapolated from a Gaussian smearing of 0.2 eV. Each energy had a search for lower electronic states. rev-vdW-DF2's also tested for a magnet, and the other methods have spin only where it found one. Free molecules and solids were relaxed in rev-vdW-DF2 too, in cells and meshes of their own, and each method has one cutoff for them and the slab. Atoms count as bonded within 1.22 times the sum of their covalent radii plus 0.1 Å, and hollows of different stacking aren't told apart. Wavenumbers are with the slab held still, so by the reduced mass the stretch of a bond to one of its atoms is too low, by up to about half where that atom is much the lighter.", "search": "The learned potential PET-MAD relaxed 40 starts, which were made by docking it at random sites. It then tried 16 changes to the lowest. Another learned potential relaxed 96 more starts. DFT relaxed 5 of the proposed structures.", "known_errors": ["Against 9 binding energies of H, O and small molecules on Ru, Rh and Ir, derived from measurements, the mean absolute error was 0.33 eV (29% of the mean size) in rev-vdW-DF2, 0.49 (43%) in r²SCAN+rVV10, 0.33 (29%) in optB88-vdW and 0.29 (25%) in RPBE. In rev-vdW-DF2, all of them were too strong. RPBE's error is mostly that of NH₃ and two alkanes, which it binds too weakly or not at all. In rev-vdW-DF2, 7 differences between them of over 0.2 eV (0.61 on average) were 25% off, and 100% had the right sign. So rev-vdW-DF2 missed our pass mark (0.2 eV and 25%, with differences under 50% off and 85% right in sign). Trends between faces are barely tested. No measured case had a halogen, a precursor or a large ligand, or was on Mo or a compound.", "A random 75 early fragments were searched again, about three times as hard and from another seed. In rev-vdW-DF2 that found a state over 0.1 eV lower (3% of a mean formation energy) in 6 of them, by at most 0.8 eV. The larger ones among them had had about 50 to 65 starts on PET-MAD, where later ones have 112."], "adsorption_energy_eV": {"reaction": "HCN(g) → HCN*", "rev-vdW-DF2": -2.44, "r²SCAN+rVV10": -2.66, "optB88-vdW": -2.3, "RPBE": -1.6, "range": "1.06 eV, 47% of their mean size (0.36 eV without RPBE)", "signs": "agree"}, "formation_energy_eV": {"reaction": "CH4(g) + NH3(g) → HCN* + 3 H2(g)", "rev-vdW-DF2": 0.77, "r²SCAN+rVV10": 0.92, "optB88-vdW": 0.8, "RPBE": 1.6, "range": "0.83 eV, 81% of their mean size (0.15 eV without RPBE)", "signs": "agree"}, "desorption": {"about": "Whole, by detailed balance with an ideal gas, assuming that every collision sticks with no barrier, on 15 sites a nm². It may react sooner. The adsorbate's atoms vibrate harmonically on a rigid slab, with imaginary modes and those under 50 cm⁻¹ raised to that, which understates the entropy of what is loosely bound.", "°C": [200, 300, 400], "rev-vdW-DF2_zero_point_change_on_adsorbing_eV": 0.04, "free_energy_of_adsorption_at_10_Pa_eV": {"rev-vdW-DF2": [-1.21, -0.95, -0.7], "r²SCAN+rVV10": [-1.43, -1.18, -0.92], "optB88-vdW": [-1.07, -0.81, -0.56], "RPBE": [-0.37, -0.11, 0.14]}, "log10_rate_constant_per_s": {"rev-vdW-DF2": [-8.7, -4.2, -1.1], "r²SCAN+rVV10": [-11.1, -6.2, -2.8], "optB88-vdW": [-7.2, -3.0, 0.0], "RPBE": [0.3, 3.2, 5.2], "range": [11.4, 9.4, 8.0], "range_without_RPBE": [3.9, 3.2, 2.8]}}, "in_rev-vdW-DF2": {"bonded": "C to 2 Ru; N to 2 Ru", "bonds_to_the_slab_Å": {"C1–Ru(s)": [2.13, 2.13], "N3–Ru(s)": [1.97, 1.97]}, "own_bonds_Å": {"C1–H2": 1.1, "C1–N3": 1.37}, "bader_charge_e": -0.78, "bader_charges_e": {"C1": 0.12, "H2": 0.08, "N3": -0.98}, "work_function_eV": {"clean": 5.2, "with_it": 5.1}, "d_band_centre_of_the_bonded_atoms_when_clean_eV": -1.38, "largest_move_of_a_slab_atom_Å": 0.12, "wavenumbers_cm-1": "222 264 430 437 502 616 1058 1105 2954", "poses_and_their_eV_above_it_on_the_structures_mesh": [["C to 2 Ru; N to 2 Ru", 0.0], ["C to 2 Ru; N to 2 Ru", 0.04], ["C to 3 Ru; N to 3 Ru", 0.29], ["C to 3 Ru; N to 2 Ru", 0.33]], "structure_Å": "C1 0.00 0.00 1.28; H2 0.49 0.00 2.27; N3 -1.37 0.00 1.28; Ru(s) 0.73 1.33 -0.21; Ru(s) 0.73 -1.34 -0.21; Ru(s) -1.96 -1.44 0.08; Ru(s) -1.96 1.44 0.08"}, "run_times": ["a search for a fragment's poses with the learned potential PET-MAD (59 atoms): 127 s on 16 vCPUs (Intel Xeon).", "relaxations with a learned potential, and not DFT (59 atoms): 12 s on one shared H100.", "rev-vdW-DF2 relaxation of a slab, 6 runs (56 to 59 atoms): 27 to 224 s each on 16 vCPUs (AMD EPYC, Intel Xeon).", "rev-vdW-DF2 single point on a slab, with a search for lower electronic states, 3 runs (56 to 59 atoms): 19 to 357 s each on 16 vCPUs (AMD EPYC).", "r²SCAN+rVV10 single point on a slab, with a search for lower electronic states, 2 runs (56 to 59 atoms): 123 to 134 s each on 16 vCPUs (AMD EPYC).", "optB88-vdW single point on a slab, with a search for lower electronic states, 2 runs (56 to 59 atoms): 45 to 124 s each on 16 vCPUs (AMD EPYC, Intel Xeon).", "RPBE single point on a slab, with a search for lower electronic states, 2 runs (56 to 59 atoms): 65 to 66 s each on 16 vCPUs (Intel Xeon).", "rev-vdW-DF2 force constants of an adsorbate by finite differences in the DFT code (59 atoms): 165 s on 16 vCPUs (AMD EPYC)."]}